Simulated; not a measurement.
{"title": "A matched pair for the selective deposition of Ru: Ru(acac)₃, with no inhibitor, on Cu(111) and on Si₃N₄", "precursor": "Ru(acac)₃ [tris(acetylacetonato)ruthenium]", "co-reactant": "H₂ [hydrogen]", "series": ["Selective deposition: Ru(acac)₃ [tris(acetylacetonato)ruthenium], with no inhibitor, on two surfaces. The first is each member in turn, and the second is amorphous Si₃N₄ with 4.3 NH₂ and 4.3 NH per nm²", "Selective deposition: each precursor, with no inhibitor, on two surfaces. The first is bare Cu(111), and the second is amorphous Si₃N₄ with 4.3 NH₂ and 4.3 NH per nm²"], "method": "Plane-wave PAW DFT, on periodic slabs. Learned potentials quenched any glass and proposed the poses and paths, and r²SCAN+rVV10 refined the lowest, so it gives the structures, bond lengths and charges. The other functionals' energies are single points on those structures, with hybrids only where the slab has a gap. A lower pose or path may exist, and only a few sorts of first reaction were searched.", "known_errors": "Such calculations failed our test of whether they predict a measured selectivity. A kinetic rule, which we fixed beforehand, turned their energies into a call of growth on one surface, on the other, or with no selectivity. It was right for 22 of 50 published cases (44%), where always saying “no selectivity” is right for 25. Of the 25 selective cases it got 6 and had 3 backwards, and it called 9 of the other 25 selective. Where all the functionals agreed it was right for 19 of 38. On 24 further cases it got 11, as does that same guess. This tests the slabs, the energies and that rule together, and says nothing of any one energy's accuracy. The simpler comparisons of rates that are given here weren't tested themselves, and neither they nor the methods' agreement should be read as a forecast of whether or where a film grows. Each surface is one small, ideal patch, which is taken to stay as it is. A rate is that of the most reactive site that was found, however scarce, so a face with few such sites can seem as reactive as one with many. Steps, grain boundaries, dirt, later reactions, the precursor's decomposition in the gas and the growth of nuclei are left out, so a ratio of first steps' rates isn't a film's selectivity. This method's transition states missed our check against measurements: r²SCAN+rVV10 put 18 of 19, mostly of small molecules on silicon and metals, lower against the gas than experiments do, and was off by 0.38 eV on average (76% of their mean size, or 3.7 decades in a rate at 250 °C), and rev-vdW-DF2 by 0.30 eV (59%). A second check judged r²SCAN+rVV10's mean errors by pass marks that we fixed beforehand. Its measurements are mostly of small molecules, and its desorptions mostly of weakly bound ones, near 200 K. The 55 free-energy barriers to desorption from metals were 22% off, mostly too high, which passes, but is no better than guessing one value for all (rev-vdW-DF2 was 30% off, mostly too low, and misses). Without Au and Ag r²SCAN+rVV10's error is 32%, which would miss. The 31 on bare oxides and graphite were 18% off, which passes (rev-vdW-DF2 was 29% off, and misses). The 20 prefactors of desorption were 1.5 decades off, mostly too high, which only just passes, but is no better than guessing one value for all. The 16 free-energy barriers to a first reaction on metals were 26% off, mostly too low, which misses (rev-vdW-DF2 was 26% off, mostly too low, and misses). The 14 free-energy barriers to a layer's decomposition on metals were 51% off, mostly too high, which misses, and is no better than guessing one value for all (rev-vdW-DF2 was 50% off, and misses). The worst was four times too high, in a perfect layer that left its fragments no free site, and 3 more layers gave no value. The 10 chances that a precursor reacts at a collision were 4.2 decades off, too high in 8, which misses, and is no better than guessing one value for all (rev-vdW-DF2 was 4.0 decades off, too high in 8, and misses). About half of those references are our estimates from the dose that saturates a face, whereas the calculation is for its best site. The 12 chances that H₂ or CH₄ reacts at a collision with a metal were 1.6 decades off, too high in 12, which passes (rev-vdW-DF2 was 1.0 decades off, too high in 10, and passes). The 43 full layers' densities were 27% off, which misses. On metals the outcome was right for 42 of 43 molecules that react on heating, and 18 of 27 that leave whole, which misses. Another 5 of its slowest cases hadn't ended. No rate was checked for a precursor of Mo, Ru or Hf, on a native oxide, or for any precursor on a layer. The Si₃N₄ slab isn't in its lowest form. The values here count from the slab as it was prepared, unless they say otherwise.", "definitions": "Energies are electronic ones, in eV, with no zero-point term. A binding energy, a top and a reaction energy count from the surface and the molecule apart, and are negative where they lie lower. A reaction's top is its highest saddle, or what stands in for one, and its products may lie higher still. Its barrier is that top above the whole molecule's bound state, as it's given. No barrier was searched between that state and the gas or a path's start, so the desorption barrier is taken as the binding's size. A reaction's values are those of the site where its path was followed, and its product may lie lower at another. A table of the fastest reaction's rates takes each method's own fastest at each temperature. A star marks what is bound to the surface, and ·H a molecule or ligand that has taken up a hydrogen.", "rates": {"about": "Rates are by transition-state theory, from each named method's energies on r²SCAN+rVV10's structures, with a value for each temperature. The spread is the range of the methods' logarithms. rev-vdW-DF2 and optB88-vdW are close kin, so their agreement shows little. Gases are ideal, with their translation, rigid rotation, symmetry number and spin. Calculated vibrations are r²SCAN+rVV10's harmonic ones, of the whole molecule and of the surface's light atoms that it engages. A small imaginary one counts as real, and any under 50 cm⁻¹ is raised to that. Every site is taken to cover 0.2 nm², to match the calculated one, to ignore its neighbours and to trap each molecule that strikes it while it's empty. Desorption follows from that by detailed balance. “At once” marks a constant over kT/h, about 10¹³ s⁻¹, where this theory fails and no spread is given. A reaction's rate is how fast an unreacted site is converted for good, if that were its only reaction. A product can fall back until its by-product leaves, or until a further step uses it up, which is assumed to take a second. Only the time that a site spends unreacted is counted, so a rate can exceed that step's. An H atom that splits off an arriving molecule on a metal is assumed not to return. The rate includes the wait for a molecule, so it can't exceed the collisions, and methods that all reach that limit may still differ on the barrier. Tunnelling, other conformers and a weakly bound molecule's free gliding are left out, so the spread isn't the whole error. These are single steps on an ideal face, and not rates of growth.", "celsius": [150, 250, 350], "pressures_Pa": {"precursor": 10, "co-reactant": 100}}, "surfaces": {"Cu(111)": {"is": "bare Cu(111)", "work_function_eV": {"r²SCAN+rVV10": 4.94}}, "Si₃N₄": {"is": "amorphous Si₃N₄ with 4.3 NH₂ and 4.3 NH per nm²", "note": "This is one patch of 1.2 nm² of one glass, whose sites differ from each other and from other patches'. Its top has tetrahedra that share an edge, which may be unusually reactive.", "slab's_band_edges_from_the_vacuum_eV": {"r²SCAN+rVV10": {"highest_filled": -4.53, "lowest_empty": -0.76}, "HSE06-D3(BJ)": {"highest_filled": -5.15, "lowest_empty": -0.75}}}}, "precursor_on_the_clean_surfaces": {"Cu(111)": {"cell": "1.48 nm², 108 atoms before the gas, 3×3 k-points and 540 eV", "doubts": ["Some of these results are doubtful; see the notes after them."], "whole_molecule": {"held_by": "2 bonds between its O and the face's Cu and 2 bonds between its C and the face's Cu", "shortest_distances_Å": {"its O to the face's Cu": 2.13, "its C to the face's Cu": 2.32}, "its_most_stretched_bond": "Ru–O, by 4%", "bader_charge_of_the_bound_molecule_e": -0.54, "binding_energy_eV": {"r²SCAN+rVV10": -1.18, "rev-vdW-DF2": -0.52, "optB88-vdW": -0.76, "spread": "0.66 eV (56%)"}, "vibrations": "calculated", "desorption": {"log10_prefactor_per_second_at_250_C": 21.0, "log10_rate_constant_per_second": {"r²SCAN+rVV10": [7.1, 9.8, 11.6], "rev-vdW-DF2": ["at once", "at once", "at once"], "optB88-vdW": [12.1, "at once", "at once"]}}}, "fastest_reaction_by_r²SCAN+rVV10_at_250_C": {"equation": "Ru(acac)₃ → C₁₅H₂₀O₆Ru* + H*, by C–H scission", "doubts": ["Some of these results are doubtful; see the notes after them."], "sort": "scission of one of its C–H bonds", "lengths_at_its_top_Å": {"C–H, parting": 1.59}, "bader_charge_of_the_gas's_atoms_at_its_end_e": -0.84, "barrier_eV": {"r²SCAN+rVV10": 0.74, "rev-vdW-DF2": 0.82, "optB88-vdW": 0.93, "spread": "0.19 eV (26%)"}, "top_eV": {"r²SCAN+rVV10": -0.44, "rev-vdW-DF2": 0.3, "optB88-vdW": 0.17, "spread": "0.74 eV (168%)"}, "reaction_energy_eV": {"r²SCAN+rVV10": -1.27, "rev-vdW-DF2": -0.46, "optB88-vdW": -0.66, "spread": "0.81 eV (64%)"}, "vibrations": "calculated", "log10_prefactor_per_second_at_250_C": 12.9, "notes_on_the_results": {"doubts": ["By r²SCAN+rVV10 at 250 °C its H could return within a second, so its rate holds only if that H is carried off."]}}, "log10_rate_of_the_fastest_reaction_per_site_per_second": {"r²SCAN+rVV10": [3.9, 1.4, 0.5], "rev-vdW-DF2": [-5.7, -5.7, -5.5], "optB88-vdW": [-1.9, -4.4, -4.4], "spread": [9.6, 7.1, 6.0]}, "other_reactions": [{"equation": "Ru(acac)₃ → Ru(acac)₂* + acac*", "r²SCAN+rVV10": {"top_eV": -0.78, "reaction_energy_eV": -1.62}, "notes_on_the_results": {"doubts": ["At 250 °C its product mostly falls back."]}}], "notes_on_the_results": {"doubts": ["The lowest pose, at -2.17 eV in r²SCAN+rVV10, has one of the molecule's own bonds open. It isn't taken as the bound molecule, as a reaction's path opens such a bond on its way. That can be easy, and a molecule that settles in that pose is held more firmly, and may face higher barriers, than is given."]}}, "Si₃N₄": {"cell": "2.33 nm², 210 atoms before the gas, 1×1 k-points and 540 eV", "doubts": ["Some of these results are doubtful; see the notes after them."], "whole_molecule": {"held_by": "1 hydrogen bond between its O and the face's H", "shortest_distances_Å": {"its O to the face's H": 2.14}, "bader_charge_of_the_bound_molecule_e": -0.03, "binding_energy_eV": {"r²SCAN+rVV10": -1.18, "rev-vdW-DF2": -0.99, "optB88-vdW": -1.36, "HSE06-D3(BJ)": -1.31, "spread": "0.37 eV (31%)"}, "vibrations": "calculated", "desorption": {"log10_prefactor_per_second_at_250_C": 20.3, "log10_rate_constant_per_second": {"r²SCAN+rVV10": [7.5, 10.0, 11.6], "rev-vdW-DF2": [9.8, 11.8, "at once"], "optB88-vdW": [5.4, 8.3, 10.2], "HSE06-D3(BJ)": [5.9, 8.7, 10.5], "spread": [4.4, 3.5, null]}}}, "fastest_reaction_by_r²SCAN+rVV10_at_250_C": {"equation": "N–H* + Ru(acac)₃ → N–Ru(acac)₂* + Hacac", "sort": "exchange of its acac with the face's N–H", "lengths_at_its_top_Å": {"N–H, parting": 1.03, "H–O, forming": 1.74, "Ru–N, forming": 2.65}, "barrier_eV": {"r²SCAN+rVV10": 1.64, "rev-vdW-DF2": 1.6, "optB88-vdW": 1.5, "HSE06-D3(BJ)": 1.66, "spread": "0.16 eV (10%)"}, "top_eV": {"r²SCAN+rVV10": 0.45, "rev-vdW-DF2": 0.61, "optB88-vdW": 0.15, "HSE06-D3(BJ)": 0.35, "spread": "0.46 eV (102%)"}, "reaction_energy_with_the_by_product_in_the_gas_eV": {"r²SCAN+rVV10": 0.85, "rev-vdW-DF2": 0.79, "optB88-vdW": 0.59, "HSE06-D3(BJ)": 0.57, "spread": "0.28 eV (33%)"}, "the_same_with_the_product_settled_to_a_lower_form_which_the_rates_do_not_use_eV": {"r²SCAN+rVV10": 0.0, "rev-vdW-DF2": -0.03, "optB88-vdW": -0.18, "HSE06-D3(BJ)": -0.25, "spread": "0.25 eV"}, "desorption_barrier_of_the_by_product_eV": {"r²SCAN+rVV10": 1.43, "rev-vdW-DF2": 1.29, "optB88-vdW": 1.54, "HSE06-D3(BJ)": 1.27, "spread": "0.27 eV (19%)"}, "vibrations": "calculated", "log10_prefactor_per_second_at_250_C": 12.7}, "log10_rate_of_the_fastest_reaction_per_site_per_second": {"r²SCAN+rVV10": [-10.1, -8.9, -8.1], "rev-vdW-DF2": [-11.9, -10.3, -9.3], "optB88-vdW": [-6.4, -5.9, -5.6], "HSE06-D3(BJ)": [-8.8, -7.8, -7.2], "spread": [5.5, 4.4, 3.7]}, "notes_on_the_results": {"doubts": ["D3's coefficients for Ru switch near these structures, by a step of about 0.13 eV for each such atom, so HSE06-D3(BJ)'s values are less sure."]}}}, "co_reactant_on_the_clean_surface": {"Cu(111)": {"cell": "0.88 nm², 64 atoms before the gas, 4×4 k-points and 510 eV", "whole_molecule": {"held_by": "no bond or hydrogen bond, going by distances", "shortest_distances_Å": {"its H to the face's Cu": 2.99}, "bader_charge_of_the_bound_molecule_e": -0.01, "binding_energy_eV": {"r²SCAN+rVV10": -0.04, "rev-vdW-DF2": -0.04, "optB88-vdW": -0.06, "spread": "0.02 eV"}, "vibrations": "calculated", "desorption": {"log10_prefactor_per_second_at_250_C": 11.4, "log10_rate_constant_per_second": {"r²SCAN+rVV10": [11.9, 11.8, 11.7], "rev-vdW-DF2": [12.0, 11.9, 11.8], "optB88-vdW": [11.8, 11.7, 11.6], "spread": [0.2, 0.2, 0.2]}}}, "fastest_reaction_by_r²SCAN+rVV10_at_250_C": {"equation": "H₂ → H* + H*", "doubts": ["Some of these results are doubtful; see the notes after them."], "sort": "scission of its H–H bond", "lengths_at_its_top_Å": {"H–H, parting": 0.91}, "bader_charge_of_the_gas's_atoms_at_its_end_e": -0.6, "barrier_eV": {"r²SCAN+rVV10": 0.37, "rev-vdW-DF2": 0.57, "optB88-vdW": 0.68, "spread": "0.31 eV (84%)"}, "top_eV": {"r²SCAN+rVV10": 0.33, "rev-vdW-DF2": 0.53, "optB88-vdW": 0.62, "spread": "0.29 eV (88%)"}, "reaction_energy_eV": {"r²SCAN+rVV10": -0.73, "rev-vdW-DF2": -0.38, "optB88-vdW": -0.28, "spread": "0.45 eV (62%)"}, "vibrations": "calculated", "log10_prefactor_per_second_at_250_C": 9.6, "notes_on_the_results": {"doubts": ["By r²SCAN+rVV10 at 250 °C its H could return within a second, so its rate holds only if that H is carried off.", "Its reaction energy is that of a lower form of the product, to which no way was calculated."]}}, "log10_rate_of_the_fastest_reaction_per_site_per_second": {"r²SCAN+rVV10": [0.7, 1.4, 1.8], "rev-vdW-DF2": [-1.7, -0.6, 0.2], "optB88-vdW": [-2.8, -1.5, -0.6], "spread": [3.5, 2.9, 2.4]}}}, "co_reactant_on_what_the_precursor_leaves_at_250_C": {"Si₃N₄": {"the_fragment": "It's the product of N–H* + Ru(acac)₃ → N–Ru(acac)₂* + Hacac. The fragment is taken as given. By r²SCAN+rVV10 at 250 °C and 10 Pa it forms at 10^-8.9 s⁻¹ for each site. An atom that is called the face's may be the fragment's.", "cell": "2.33 nm², 238 atoms before the gas, 1×1 k-points and 540 eV", "doubts": ["Some of these results are doubtful; see the notes after them."], "whole_molecule": {"held_by": "no bond or hydrogen bond, going by distances", "shortest_distances_Å": {"its H to the face's C": 2.79}, "bader_charge_of_the_bound_molecule_e": 0.0, "binding_energy_eV": {"r²SCAN+rVV10": -0.1, "rev-vdW-DF2": -0.08, "optB88-vdW": -0.11, "HSE06-D3(BJ)": -0.1, "spread": "0.03 eV (30%)"}, "vibrations": "calculated", "desorption": {"log10_prefactor_per_second_at_250_C": 12.8, "log10_rate_constant_per_second": {"r²SCAN+rVV10": [12.7, 12.8, 12.8], "rev-vdW-DF2": [12.9, 12.9, 12.8], "optB88-vdW": [12.5, 12.6, 12.6], "HSE06-D3(BJ)": [12.6, 12.7, 12.7], "spread": [0.4, 0.3, 0.2]}}}, "fastest_reaction_by_r²SCAN+rVV10_at_250_C": {"equation": "Ru(acac)₂* + H₂ → RuH(acac)* + Hacac", "doubts": ["Its top is the highest structure on the lowest way through all that DFT's search calculated, and may be no true saddle.", "Some of these results are doubtful; see the notes after them."], "sort": "transfer of its hydrogen to the fragment's acac", "lengths_at_its_top_Å": {"H–H, parting": 1.02, "H–O, forming": 1.21, "Ru–H, forming": 1.73}, "barrier_eV": {"r²SCAN+rVV10": 1.21, "rev-vdW-DF2": 1.22, "optB88-vdW": 1.26, "HSE06-D3(BJ)": 1.19, "spread": "0.07 eV (6%)"}, "top_eV": {"r²SCAN+rVV10": 1.11, "rev-vdW-DF2": 1.13, "optB88-vdW": 1.15, "HSE06-D3(BJ)": 1.08, "spread": "0.07 eV (6%)"}, "reaction_energy_with_the_by_product_in_the_gas_eV": {"r²SCAN+rVV10": 1.41, "rev-vdW-DF2": 1.31, "optB88-vdW": 1.58, "HSE06-D3(BJ)": 1.04, "spread": "0.54 eV (38%)"}, "vibrations": "calculated", "log10_prefactor_per_second_at_250_C": 10.1, "notes_on_the_results": {"doubts": ["An approximate top stands in for its transition state, so its rate is rough."]}}, "log10_rate_of_the_fastest_reaction_per_site_per_second": {"r²SCAN+rVV10": [-10.3, -7.7, -6.0], "rev-vdW-DF2": [-10.6, -7.9, -6.1], "optB88-vdW": [-10.9, -8.1, -6.3], "HSE06-D3(BJ)": [-10.0, -7.4, -5.7], "spread": [0.9, 0.7, 0.6]}, "notes_on_the_results": {"doubts": ["D3's coefficients for Ru switch near these structures, by a step of about 0.12 eV for each such atom, so HSE06-D3(BJ)'s values are less sure."]}}}, "comparison": {"about": "These are calculated steps on ideal slabs, and no forecast of whether or where a film grows, even where the methods agree. A rule that we built on such steps called 22 of 50 published cases of selective deposition rightly (44%), where always saying “no selectivity” gets 25. What follows comes from the same states as the rates above. The precursor's uptake is how often an empty site gains it for at least a second. Where the bound molecule stays that long, every collision is assumed to count, less any that a calculated saddle before that state turns back. Otherwise it's the collisions times the chance of its likeliest reaction that leaves its central atom there. It has a range where a product can fall back or carry that atom off, or where the whole molecule, if it ignored its neighbours, would fill most sites but leaves within a second, as the further step that uses that state up takes a second or no time. Where r²SCAN+rVV10 has a by-product leave within that second, its calculated exit is the further step, and gives no range.", "log10_of_the_precursor's_uptake_on_Cu(111)_over_that_on_Si₃N₄": {"r²SCAN+rVV10": [14.0, "10.3 to 11.8", "8.6 to 9.8"], "rev-vdW-DF2": ["6.2 to 8.4", "4.6 to 6.6", "3.8 to 5.4"], "optB88-vdW": ["4.5 to 6.2", "1.5 to 4.8", "1.2 to 4.0"], "spread": [9.5, 8.8, 7.4]}, "at_250_C": "By r²SCAN+rVV10, on Cu(111) the precursor is taken up by reacting (Ru(acac)₃ → C₁₅H₂₀O₆Ru* + H*, by C–H scission), at about 10^1 s⁻¹, or at about 10^3 s⁻¹ if the product of another path (Ru(acac)₃ → Ru(acac)₂* + acac*), which can fall back, is used up at once. On Cu(111) that holds only if the H that it loses doesn't return. On Si₃N₄ the precursor is taken up by reacting (N–H* + Ru(acac)₃ → N–Ru(acac)₂* + Hacac), at about 10^-9 s⁻¹. Its calculated uptake is at least tenfold faster on Cu(111) by all 3 methods."}, "run_times": {"about": "Measured hours of all the calculations that this pair draws on, most of which other records share. A card is a GPU.", "programs": ["dft", "dft", "PET-MAD-S 1.6.0", "dft-python", "simple-dftd3 1.7"], "r²SCAN+rVV10": {"core_hours": 6406.89}, "rev-vdW-DF2": {"core_hours": 212.95}, "optB88-vdW": {"core_hours": 131.01}, "HSE06-D3(BJ)": {"core_hours": 173.87, "card_hours": 0.01}, "ωB97M-V": {"core_hours": 55.15}, "searches, and other runs": {"core_hours": 898.87, "card_hours": 0.14}}}